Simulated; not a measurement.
{"fragment": "NH2", "formula": "H2N", "covered_by": "cymene*, 1 in the cell, or 0.6 a nm²", "abbreviations": {"cymene": "p-cymene, C10H14"}, "face": "Ru(10-15)", "about": "Part of a network of reactions for the thermal atomic layer deposition of Ru on itself. The slab was cut from the crystal at rev-vdW-DF2's lattice (a = 2.711, c = 4.276 Å), and is 7.2 Å thick, with its lowest 50% of atoms held. It has narrow (0001) terraces, between steps of both close-packed sorts. In rev-vdW-DF2's tests of this slab with Cl, CO and an adatom, a finer k-mesh than the energies' moved an energy of adsorption by up to 0.01 eV (0.6%), a wider cell (where the site was the same) by 0.01 eV (0.6%), and more held layers by 0.13 eV (7.0%), where the percentages are of those energies' mean size.", "method": "Plane-wave PAW DFT in our DFT code. rev-vdW-DF2 made the structures and vibrations, from starts that learned potentials proposed, and r²SCAN+rVV10, optB88-vdW and RPBE are single points on those structures. optB88-vdW is close kin to rev-vdW-DF2, so their agreement shows little. RPBE has no dispersion, so it binds large fragments too weakly, to the slab and to each other. A star marks what is adsorbed. Energies are electronic, with no zero-point energy unless they say so. PET-MAD ran with D3 dispersion. The slab is Ru100, with its lowest 50 atoms held, in a cell of 1.69 nm² by 25 Å, with a dipole correction. Its k-mesh is 2×2 shifted for structures and 2×2 shifted for energies, which are extrapolated from a Gaussian smearing of 0.2 eV. Each energy had a search for lower electronic states. rev-vdW-DF2's also tested for a magnet, and the other methods have spin only where it found one. In a bond or a structure the slab's atoms are marked (s) and the layer's (l), and z is from the slab's highest atom under the layer alone. Atoms count as bonded within 1.22 times the sum of their covalent radii plus 0.1 Å, and hollows of different stacking aren't told apart. Wavenumbers are with the slab held still, so by the reduced mass the stretch of a bond to one of its atoms is too low, by up to about half where that atom is much the lighter. The layer is held still too, so the stretch of a heavy atom's bond to one of its light atoms can be several times too low. The layer's copies are spectators, and whatever the equation names is added to them. Every structure has that same count, which stay whole on the slab but are arranged anew, and its energy is taken against the layer alone, as its own search arranged it, which needn't be the lowest way. What is added can squeeze the spectators into the rest of a small cell, which can cost more than on a wide face at this coverage. Only a metal atom that is added, bare or in a complex, may bond to spectators, and not if one of its ligands is their like. Any other bond to one counts as another species, and so as another step. Whether such a layer would form, or last at a process's temperature, isn't tested here.", "the_layer_alone_in_rev-vdW-DF2": {"copies_by_their_bonds": {"C to 1 Ru (×5); H to 1 Ru": 1}}, "known_errors": ["Against 9 binding energies of H, O and small molecules on Ru, Rh and Ir, derived from measurements, the mean absolute error was 0.33 eV (29% of the mean size) in rev-vdW-DF2, 0.49 (43%) in r²SCAN+rVV10, 0.33 (29%) in optB88-vdW and 0.29 (25%) in RPBE. In rev-vdW-DF2, all of them were too strong. RPBE's error is mostly that of NH₃ and two alkanes, which it binds too weakly or not at all. In rev-vdW-DF2, 7 differences between them of over 0.2 eV (0.61 on average) were 25% off, and 100% had the right sign. So rev-vdW-DF2 missed our pass mark (0.2 eV and 25%, with differences under 50% off and 85% right in sign). Trends between faces are barely tested. No measured case had a halogen, a precursor or a large ligand, or was on Mo or a compound.", "That check is of clean faces. Among spectators only two values were checked, water's binding among O on Ru and CO's barrier to burning among O on Rh (with 0.44 of a layer, against the measured 0.5), and the mean absolute error was 0.18 eV (20% of the mean size) in rev-vdW-DF2, 0.33 (37%) in r²SCAN+rVV10, 0.18 (21%) in optB88-vdW and 0.27 (30%) in RPBE. These are too few for a pass.", "A lower arrangement may exist. A fragment that is no step's reactant has seldom had such a start.", "Of 161 random states and tops on covered faces, a search twice as long from another seed found one lower by over 0.1 eV for 29 (18%), by 1.12 eV at most, and only a higher one for 25. It found one for 1 of the 2 that had none.", "In 14 random cases with no spin in the narrower cells, VASP's r²SCAN+rVV10 gave the saddles' heights over their two ends within 0.008 eV of this program's on average (1.0% of their mean size), and 0.04 eV at worst."], "search": "The learned potential PET-MAD relaxed 66 starts, and then 32 changes to the lowest. Another learned potential relaxed the lowest again. DFT relaxed 4 of the proposed structures.", "reaction": "NH3(g) → NH2* + 0.5 H2(g)", "its_energy_eV": {"covered": {"rev-vdW-DF2": -1.25, "r²SCAN+rVV10": -1.33, "optB88-vdW": -1.25, "RPBE": -0.72, "range": "0.61 eV, 54% of their mean size (0.08 eV without RPBE)", "signs": "agree"}, "clean": {"rev-vdW-DF2": -1.28, "r²SCAN+rVV10": -1.37, "optB88-vdW": -1.29, "RPBE": -0.83}}, "rise_from_the_clean_face_eV": {"rev-vdW-DF2": 0.04, "r²SCAN+rVV10": 0.03, "optB88-vdW": 0.04, "RPBE": 0.11, "range": "0.08 eV, of values near zero (0.01 eV without RPBE)", "signs": "too near zero to tell"}, "in_rev-vdW-DF2": {"bonded": "N to 2 Ru", "bonded_on_the_clean_face": "N to 2 Ru", "bonds_to_the_slab_Å": {"N1–Ru(s)": [2.1, 2.12]}, "own_bonds_Å": {"N1–H2": 1.02, "N1–H3": 1.02}, "bader_charge_e": -0.37, "bader_charges_e": {"N1": -1.09, "H2": 0.35, "H3": 0.36}, "work_function_eV": {"the_layer_alone": 4.07, "with_it": 3.95}, "wavenumbers_cm-1": "88 287 483 592 659 682 1472 3351 3445", "to_the_nearest_spectators_Å": ["H2–H(l) 2.46"], "structure_Å": "N1 0.00 0.00 1.49; H2 0.56 0.27 2.30; H3 -0.86 -0.47 1.80; Ru(s) -0.23 1.36 -0.11; Ru(s) 1.01 -0.91 -0.11; H(l) 0.45 2.72 2.46"}, "notes": ["Some of the clean face's values are from a cell of another width."], "run_times": ["a search for a fragment's layers with the learned potential PET-MAD (220 atoms): 4,286 s on 16 vCPUs (AMD EPYC).", "anneals by molecular dynamics, and relaxations with a learned potential, and not DFT (124 atoms): 98 s on one shared H100.", "relaxations with a learned potential, and not DFT, 2 runs (124 to 127 atoms): 2 s each on one shared H100.", "rev-vdW-DF2 relaxation of a slab in our DFT code, 10 runs (124 to 127 atoms): 366 to 976 s each on 16 vCPUs (AMD EPYC, Intel Xeon).", "rev-vdW-DF2 single point on a slab in our DFT code, with a search for lower electronic states, 3 runs (124 to 127 atoms): 75 to 1,983 s each on 16 vCPUs (AMD EPYC, Intel Xeon).", "a search for a fragment's poses with the learned potential PET-MAD (103 atoms): 119 s on 16 vCPUs (AMD EPYC).", "a search for a fragment's poses among spectators with the learned potential PET-MAD (127 atoms): 357 s on 16 vCPUs (AMD EPYC).", "r²SCAN+rVV10 single point on a slab in our DFT code, with a search for lower electronic states, 2 runs (124 to 127 atoms): 293 to 368 s each on 16 vCPUs (AMD EPYC).", "optB88-vdW single point on a slab in our DFT code, with a search for lower electronic states, 2 runs (124 to 127 atoms): 65 to 69 s each on 16 vCPUs (AMD EPYC).", "RPBE single point on a slab in our DFT code, with a search for lower electronic states, 2 runs (124 to 127 atoms): 129 to 178 s each on 16 vCPUs (Intel Xeon).", "rev-vdW-DF2 force constants of an adsorbate by finite differences in our DFT code (127 atoms): 758 s on 16 vCPUs (AMD EPYC)."]}